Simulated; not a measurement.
{"formula": "Rb4AmF10", "space_group": "C2/m", "property": "band gap", "method": {"name": "HSE06, without phonons or spin–orbit coupling", "program": "our DFT code", "known_error": "We have no test on such magnets, and in our tests on four magnetic dioxides of actinides HSE06 missed the measured gap by 0.3 eV on average."}, "notes": ["With americium this gap may depend on the code: in our one test, of its diiodide, VASP's was 0.4 eV narrower than our DFT code's.", "Spin–orbit coupling, which is left out, splits a partly filled f shell, and may change this gap markedly.", "Coordinates of k are in the reciprocal axes of the conventional cell.", "The remaining notes are on the crystal's structure and ground state.", "Nearly all the compounds of Am from which the hull is built are copies of like elements' compounds, so a missing competing phase is likelier than usual.", "A partly filled 5f shell has several states in r²SCAN, and a calculation can end in one that is up to 0.1 eV per atom above the lowest, with another gap and another ranking of the magnetic orders. An order of the 5f electrons can distort a crystal far more here than it really does: in our tests it strained a cubic one by 3.5%. In our tests against measurement, r²SCAN bound trivalent americium too weakly, by about 0.8 eV for each Am atom, and tetravalent by 0.4. So it can make americium divalent where it really isn't.", "r²SCAN puts the filled 5f levels of americium too high and the empty ones too low, so the real gap may be much wider than r²SCAN's, as it was by 1.5 to 2 eV in our tests of three dioxides.", "r²SCAN can choose the wrong magnetic order, or give one to a crystal that really has none."], "caution": "The crystal's structure or ground state is in some doubt; see the notes after the results.", "structure": {"cell": {"a": 13.862, "b": 5.976, "c": 9.757, "beta": 133.09}, "sites": [["Rb", "4i", 0.2225, 0, 0.8374], ["Rb", "4i", 0.3907, 0, 0.5902], ["Am", "2a", 0, 0, 0], ["F", "4h", 0, 0.1675, 0.5], ["F", "8j", 0.0735, 0.2087, 0.9054], ["F", "8j", 0.1604, 0.2068, 0.2384]], "relaxed_in": "r²SCAN", "starting_structure": "a guess, made by putting other elements into another crystal's structure, with its cell estimated from like compounds, by learned potentials and a fit to DFT's volumes"}, "values": {"band_gap_eV": 2.53, "gap_type": "direct", "valence_top_at": "zone-boundary point k = (1, 0, −0.5)", "conduction_bottom_at": "zone-boundary point k = (1, 0, −0.5)", "least_direct_gap_eV": 2.53, "band_gap_with_spin_orbit_eV": null}, "ground_state": {"method": "r²SCAN", "program": "our DFT code", "energy_above_hull_meV_per_atom": 20, "band_gap_eV": 1.03, "band_gap_with_spin_orbit_eV": 0.98, "magnetic_order": "ferromagnetic", "kind_of_order_is_decided_in_this_method": false}, "notes_on_the_results": {"notes": ["Both edges belong to the majority spin.", "The valence bands are as high at a point near k = (1, 0.27, −0.5), to within 0.01 eV.", "HSE06 with spin–orbit coupling isn't set up here for magnets. The change that the coupling makes in r²SCAN would leave a gap of 2.48 eV, but what it does to this partly filled shell there needn't hold in HSE06.", "The remaining notes are on the crystal's structure and ground state.", "The crystal's relaxation began in space group I4/m with 15 atoms in the primitive cell, and didn't keep that symmetry.", "The ground state's moments on americium are the spins alone, without the orbital moments that spin–orbit coupling brings. The real moments on americium, and their order, may be quite different, or they may vanish.", "The magnetic order is undecided, since the lowest states are too close to rank with confidence."]}, "run_times": {"this_property": ["Our DFT code, HSE06 single point with band energies, 2 runs (15 atoms, 30 k-points, bands at 7 k-points, spin-polarised): 3.7 to 6.1 min each on 16 vCPUs.", "Our DFT code, PBEsol+U single point, 2 runs (15 atoms, 12 k-points, spin-polarised): 29 to 33 s each on 4 vCPUs (Intel Xeon).", "Our DFT code, PBEsol+U search for the lowest filling of the orbitals (15 atoms, 12 k-points, spin-polarised, light settings): 1.9 min on 4 vCPUs (Intel Xeon).", "Together these used 2.8 vCPU-hours."]}}